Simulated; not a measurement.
{"material": "amorphous Co₈₈B₁₂", "nominal_atomic_percent": {"B": 12.0, "Co": 88.0}, "how_its_cells_were_made": "The learned potential PET-OMat-S 1.0 cooled 4 melts of about 100 atoms (starting temperature 2600 K) at 71 to 73 K/ps, with its pressure corrected to DFT's, to 45% of their starting temperature, and then to 300 K in a few ps. VASP, in r²SCAN at one k-point, with collinear spin from a ferromagnetic start, then relaxed each glass's atoms and volume at 0 K. So fast a quench leaves more disorder than a real glass has, and the composition may really crystallise or unmix.", "cell": "Number 2 of 4. One cell's values scatter about the glass's.", "atoms_in_the_cell": {"B": 12, "Co": 88}, "structure": {"method": "A learned potential's quench, relaxed in r²SCAN by VASP.", "cubic_cell_side_angstrom": 10.088, "positions_angstrom": {"B": [[8.35, 6.85, 2.29], [8.76, 0.21, 6.69], [3.94, 5.8, 4.75], [1.3, 7.85, 2.76], [0.34, 1.83, 3.6], [5.53, 0.68, 5.73], [9.26, 3.03, 2.74], [2.57, 2.38, 1.58], [1.02, 7.0, 5.49], [5.15, 1.12, 9.69], [4.55, 0.17, 2.77], [2.99, 3.69, 6.66]], "Co": [[7.87, 8.01, 0.28], [0.18, 9.77, 2.76], [2.14, 6.49, 9.08], [3.51, 7.76, 5.02], [1.86, 1.22, 9.92], [7.83, 8.89, 2.47], [4.86, 4.62, 6.4], [5.71, 4.64, 9.2], [6.25, 6.58, 2.04], [3.86, 1.78, 6.21], [0.5, 1.88, 1.59], [2.62, 9.0, 8.93], [5.95, 6.88, 9.83], [3.34, 4.41, 2.32], [5.97, 1.4, 1.58], [1.81, 4.0, 0.49], [5.56, 6.87, 5.79], [4.37, 9.15, 6.83], [1.88, 2.34, 7.64], [2.7, 5.77, 6.39], [5.89, 4.02, 1.47], [7.98, 4.83, 2.88], [9.58, 5.49, 4.7], [3.78, 7.8, 0.5], [0.29, 8.16, 9.0], [2.12, 7.93, 7.03], [9.08, 3.15, 4.74], [4.74, 2.86, 8.01], [6.41, 7.9, 7.83], [6.95, 3.18, 7.17], [7.78, 5.52, 0.6], [3.3, 3.91, 4.66], [0.34, 6.35, 7.28], [8.21, 2.03, 0.94], [1.57, 8.93, 4.56], [8.34, 9.08, 8.2], [9.89, 7.83, 1.35], [2.07, 6.52, 1.45], [6.71, 9.16, 6.0], [3.82, 0.09, 4.64], [1.83, 2.08, 5.12], [2.25, 0.93, 2.98], [7.05, 0.09, 10.0], [4.26, 2.3, 2.99], [5.63, 8.92, 1.5], [7.59, 1.43, 5.65], [6.23, 0.52, 3.84], [7.31, 6.91, 4.12], [1.24, 3.66, 3.24], [3.76, 0.43, 0.95], [3.25, 4.5, 8.55], [5.05, 9.14, 9.21], [10.07, 0.7, 5.25], [6.72, 5.61, 7.48], [4.06, 5.5, 0.44], [0.82, 4.33, 8.33], [1.65, 9.18, 0.93], [0.08, 5.69, 2.35], [9.5, 0.03, 0.31], [0.41, 0.32, 8.09], [5.61, 2.75, 5.11], [8.36, 4.01, 9.0], [10.04, 8.63, 6.4], [9.72, 7.6, 3.87], [5.52, 8.4, 3.81], [8.44, 6.59, 8.57], [1.07, 4.21, 5.8], [4.08, 6.62, 2.83], [6.97, 2.83, 3.29], [2.13, 0.11, 6.53], [3.17, 8.73, 2.7], [4.24, 6.89, 8.09], [5.47, 4.85, 3.74], [8.4, 9.31, 4.64], [6.04, 0.78, 7.7], [9.55, 3.95, 1.01], [8.23, 7.11, 6.21], [8.52, 1.13, 3.21], [4.09, 2.87, 0.29], [9.7, 2.45, 6.93], [1.9, 6.06, 3.96], [8.24, 1.41, 8.36], [3.61, 0.87, 8.42], [0.08, 5.93, 9.94], [6.53, 2.54, 9.56], [0.01, 2.4, 9.36], [8.9, 4.68, 6.85], [7.22, 4.73, 5.26]]}}, "density": {"method": "The volume that VASP's r²SCAN gave after the learned potential's quench.", "known_error": "Against 31 measured amorphous metals it was 3% high on average, and its root-mean-square error in a change was 9%.", "g_per_cm3": 8.6}}